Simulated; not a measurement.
{"formula": "HfNb(PO4)3", "space_group": "R3c", "property": "band gap", "method": {"name": "HSE06, without phonons or spin–orbit coupling, but for the values that name the coupling", "program": "dft"}, "notes": ["The change that spin–orbit coupling makes to the gap is from HSE06 made self-consistent with it.", "Coordinates of k are in the reciprocal axes of the conventional cell."], "structure": {"cell": {"a": 8.781, "c": 22.522}, "sites": [["Hf", "6a", 0, 0, -0.0016], ["Nb", "6a", 0, 0, 0.2155], ["P", "18b", 0.0564, 0.3813, 0.2745], ["O", "18b", 0.0231, 0.1967, 0.5534], ["O", "18b", 0.0439, 0.2003, 0.2647], ["O", "18b", 0.1453, 0.4602, 0.6179], ["O", "18b", 0.1739, 0.4665, 0.3295]], "relaxed_in": "r²SCAN", "starting_structure": "a calculated one from the Materials Project"}, "values": {"band_gap_eV": 4.68, "gap_type": "direct", "valence_top_at": "zone-boundary point k = (0, 0.5, 1)", "conduction_bottom_at": "zone-boundary point k = (0, 0.5, 1)", "least_direct_gap_eV": 4.68, "band_gap_with_spin_orbit_eV": 4.67, "least_direct_gap_with_spin_orbit_eV": 4.67}, "ground_state": {"method": "r²SCAN", "program": "dft", "energy_above_hull_meV_per_atom": 0, "band_gap_eV": 3.59, "band_gap_with_spin_orbit_eV": 3.57, "magnetic_order": "none"}, "notes_on_the_results": {"notes": ["The valence bands are as high at a point near k = (0, 0.3, 0.6), to within 0.01 eV."], "on_the_method": {"known_error": "In our tests on 35 oxides of early transition metals to which it gave over 4 eV, HSE06's gap was always wider than the measured one, mostly an edge of absorption, by 1.0 eV on average."}}, "run_times": {"this_property": ["HSE06 single point with band energies, 2 runs (34 atoms): 38 s (2×2×2 k-mesh, bands at 1 k-point) and 65 s (16 k-points, bands at 3 k-points) on 16 vCPUs (AMD EPYC).", "HSE06+SOC single point with band energies (34 atoms, 2×2×2 k-mesh, bands at 1 k-point): 2.9 min on 32 vCPUs (AMD EPYC).", "Together these used 2.0 vCPU-hours."]}}